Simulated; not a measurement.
{"formula": "CaIn2N2", "space_group": "R-3m", "property": "phonon-limited electrical resistivity", "method": {"name": "An attempt at harmonic phonons and their coupling to the electrons by linear response in r²SCAN, without spin–orbit coupling", "program": "dft", "known_error": "In our tests it gave 0.35 to 1.6 times the measured resistivities of 37 compounds, and typically 0.85 times."}, "caution": "The crystal's structure or ground state is in some doubt; see the notes after the results.", "values": {"resistivity_300K_microohm_cm": null}, "structure": {"cell": {"a": 3.411, "c": 23.453}, "sites": [["Ca", "3a", 0, 0, 0], ["In", "6c", 0, 0, 0.2218], ["N", "6c", 0, 0, 0.3983]], "relaxed_in": "r²SCAN", "starting_structure": "a calculated one from the Materials Project"}, "ground_state": {"method": "r²SCAN", "program": "dft", "energy_above_hull_meV_per_atom": 81, "magnetic_order": "none"}, "notes_on_the_results": {"notes": ["No value is given. On its mesh of k-points, and without spin–orbit coupling, r²SCAN gives it a gap of about 0.4 eV, so the linear response wasn't started. The crystal may be a semiconductor, or a semimetal whose small pockets that mesh misses.", "The remaining notes are on the crystal's structure and ground state.", "The crystal lies 81 meV per atom above another structure of this formula, one from our own calculations in space group R-3m too but with its atoms arranged differently.", "The ground state's bands, in r²SCAN, touch or overlap only slightly, and that functional can close a real gap."]}, "run_times": {"this_property": ["r²SCAN single point, 2 runs (5 atoms): 3 s (121 k-points) and 6 s (578 k-points) on 4 vCPUs.", "r²SCAN relaxation (5 atoms, 338 k-points, 3 steps): 8 s on 4 vCPUs (Intel Xeon).", "Together these used 68 vCPU-seconds."]}}